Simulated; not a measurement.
{"formula": "La5YN5", "space_group": "C2/m", "property": "plasma frequency and Fermi velocity", "method": {"name": "r²SCAN", "program": "The DFT code and BoltzTraP2 26.3.1", "known_error": "In our tests on 28 metals, its plasma frequencies missed the measured ones by 13% in the median and were mostly too high, most of all in the magnets Fe and FeSn, at 1.7 and 2.6 times the measured."}, "notes": ["BoltzTraP2 interpolated the bands from 262 irreducible k-points. The sums over the Fermi surface are at 300 K, without spin–orbit coupling. The plasma frequency is Drude's, unscreened. All electrons are taken to have one mean free path λ, which isn't calculated. Correlations that make electrons heavier are left out."], "structure": {"cell": {"a": 11.618, "b": 5.246, "c": 7.368, "beta": 108.61}, "sites": [["La", "2a", 0, 0, 0], ["La", "4i", 0.33, 0, 0.1769], ["La", "4i", 0.3296, 0, 0.6569], ["Y", "2c", 0, 0, 0.5], ["N", "2d", 0, 0.5, 0.5], ["N", "4i", 0.1574, 0, 0.8207], ["N", "4i", 0.1661, 0, 0.3401]], "relaxed_in": "r²SCAN", "starting_structure": "a calculated one from the Alexandria database"}, "values": {"plasma_frequency_eV": 3.81, "rms_fermi_velocity_1e5_m_per_s": 5.78, "resistivity_times_mean_free_path_1e-16_ohm_m2": 19.9, "lowest_plasma_frequency_eV": 3.13, "highest_plasma_frequency_eV": 4.8, "resistivity_times_mean_free_path_along_best_axis_1e-16_ohm_m2": 12.4, "resistivity_times_mean_free_path_along_worst_axis_1e-16_ohm_m2": 29.5}, "ground_state": {"method": "r²SCAN", "program": "dft", "energy_above_hull_meV_per_atom": 62, "magnetic_order": "none"}, "notes_on_the_results": {"notes": ["The plasma frequency is 4.80 eV along b, 3.28 at 13° from the normal to the bc plane and 3.13 at 13° from c, with a root mean square of 3.81. On their own k-mesh, these sums have 0.32 states per eV and atom at the Fermi level.", "The resistivity times λ is 12.4 × 10⁻¹⁶ Ω m² along b, 28.0 at 12° from the normal to the bc plane and 29.5 at 12° from c, with a harmonic mean of 19.9."]}, "run_times": {"this_property": ["r²SCAN single point with band energies, 3 runs (11 atoms, 240 k-points): from 13 s (bands at 112 k-points) to 26 s (bands at 262 k-points) on 16 vCPUs (AMD EPYC), summing to 61 s.", "BoltzTraP2, band interpolation and Boltzmann transport, 2 runs (11 atoms, 6 bands): 4 s (112 irreducible k-points) and 4 s (262 irreducible k-points) on 4 vCPUs (AMD EPYC).", "Together these used 17 vCPU-minutes."]}}